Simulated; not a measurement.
{"formula": "CsRb2AgF4", "space_group": "Cmcm", "property": "electric field gradients and quadrupole couplings", "method": {"name": "r²SCAN", "program": "dft", "known_error": "In our tests on 74 crystals, 83 quadrupole couplings of various elements lay typically 10% from the measured ones, and within 25% four times in five, though small ones can be far off."}, "notes": ["The gradients are for atoms at rest. Vzz is the tensor's principal value of largest size. A coupling is the size of eQVzz/h, for the isotope's tabulated quadrupole moment Q (Stone, IAEA, INDC(NDS)-0833, 2021). A site's number counts its element's sites in the structure's order.", "The remaining notes are on the crystal's structure and ground state.", "r²SCAN puts Cu's and Ag's filled d levels too high, so such a compound's gap is typically 1 to 2 eV too narrow, and can close."], "caution": "Some of these results are doubtful; see the notes after them.", "values": {"sites": {"Cs": {"Vzz_1e21_V_per_m2": -2.82, "asymmetry": 0.35, "isotope": "133Cs", "quadrupole_coupling_size_MHz": 0.234, "highest_NQR_line_MHz": 0.05}, "Rb": {"Vzz_1e21_V_per_m2": 1.82, "asymmetry": 0.46, "Vzz_axis": "along c", "isotope": "87Rb", "quadrupole_coupling_size_MHz": 5.87, "highest_NQR_line_MHz": 3.03}, "Ag": {"Vzz_1e21_V_per_m2": 1.8, "asymmetry": 0.96}, "F1": {"Vzz_1e21_V_per_m2": 1.6, "asymmetry": 0.2}, "F2": {"Vzz_1e21_V_per_m2": 5.41, "asymmetry": 0.7}, "F3": {"Vzz_1e21_V_per_m2": 4.42, "asymmetry": 0.03}}}, "structure": {"cell": {"a": 4.001, "b": 13.349, "c": 13.544}, "sites": [["Cs", "4c", 0, 0.1163, 0.25], ["Rb", "8f", 0, 0.3701, 0.0461], ["Ag", "4c", 0, 0.8533, 0.25], ["F", "4a", 0, 0, 0], ["F", "4c", 0, 0.4416, 0.25], ["F", "8f", 0, 0.2629, 0.6258]], "relaxed_in": "r²SCAN", "starting_structure": "a calculated one from the Alexandria database"}, "ground_state": {"method": "r²SCAN", "program": "dft", "energy_above_hull_meV_per_atom": 44, "magnetic_order": "none"}, "notes_on_the_results": {"notes": ["Where the asymmetry is near 1, Vzz's sign and axis say little."]}, "run_times": {"this_property": ["r²SCAN single point with electric field gradients (16 atoms, 108 k-points): 33 s on 4 vCPUs (Intel Xeon)."]}}